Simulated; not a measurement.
{"film": "amorphous Ta₃N₅", "guest": "Pb", "charge": "+2", "method": "Plane-wave PAW DFT in our DFT code, at Γ, in fixed periodic cells with one added atom of the guest. Many starts were proposed by a learned potential, and r²SCAN found every structure here, with a cutoff of 330 eV, coarse grids and a held total spin. Energies are single points at those structures, with a free spin and the program's search for lower electronic states, in r²SCAN, r²SCAN+rVV10 and PBEsol at 570 eV, and in HSE06 and DD-PBE0 at 510 eV. (The cutoffs are smooth, and the program's warnings quote their upper ends, 10% higher.) Another method may prefer another site, spin or path than r²SCAN's. DD-PBE0 is PBE0 with 1/ε∞ of exact exchange, here 0.11. A full shell with a wide gap was tested for a magnetic state only in r²SCAN. There is no spin–orbit coupling, and no thermal or zero-point term. A cell's highest filled and lowest empty Kohn–Sham levels are given where they lie at the guest, shifted for its images, which can put them outside the gap.", "cells": "The film is modelled by 5 periodic cells, with no surface, which were chosen from 8 for a low energy and a wide gap. They were quenched from the melt, with springs to keep hot anions from pairing: 3 by the learned potential NEP89, under 1 GPa, at a median of about 40 K/ps and 2 by the learned potential PET-MAD-S 1.6 at a median of about 300 K/ps. The learned potential PET-MAD-S 1.6 then annealed each briefly and kept whichever of 230 or more local disturbances lowered it, and r²SCAN+rVV10 relaxed it to zero stress. This record uses 2 of them.", "check_against_measurements": "This film and charge haven't been checked. In the method's main check, which it missed, singly charged ions' barriers in SiO₂ and As₂Se₃ were about a quarter too low. Six looser comparisons were from 56% too low to 31% too high, and four disputed or doubtful measurements were missed by factors of 2 to 9.", "known_errors": "Cells' barriers scatter by a median 21% of their mean. A missed chain leaves a barrier too high, and a missed site too low. Searched twice as hard from another seed, 11 barriers under 2.8 eV moved by a mean of 7% (37% at worst). Higher ones are usually too high: 11 moved by a mean of 12% (39% at worst), mostly downwards. The RPA, at r²SCAN's structures, differed from 113 full shells' barriers by a mean of 4%, and VASP's r²SCAN from 14 barriers by 1%. In cells four times as large, 9 barriers at charge +1 moved by a mean of 1.4%, and 3 other saddles weren't found again. Real films have rarer and deeper traps, and other defects, than a few small cells do.", "film_alone": {"atoms_in_a_cell": {"N": 70, "Ta": 42}, "density_g_per_cm3": 10.28, "r²SCAN_permittivity_at_Γ_as_a_median_of_three_cells": {"static": 42.15, "optical": 8.98}, "gap_at_Γ_eV": {"r²SCAN": 1.71, "r²SCAN+rVV10": 1.7, "PBEsol": 1.41, "HSE06": 2.33, "DD-PBE0": 2.14}}, "definitions": "A cell's barrier is the highest top on the lowest chain of hops found that takes the guest from its lowest site to a site at least 10 Å away, and counts from the lowest site. The search, in r²SCAN, pulled the guest from the low sites in many directions, ran elastic bands between some of them, converged the saddles that mattered, and relaxed to both sides of each. The other methods were run only at the first site and r²SCAN's one or two highest tops, so they can miss their own highest. It's that atom's own barrier, with no field and no other defect. The charge is the whole cell's, and the barrier has no correction for its images. The film's strain energy is that of its atoms as they stand, with the guest taken away, over the untouched film. Its lasting change compares the last site with the first, each emptied and relaxed. Two of the film's atoms count as bonded up to 0.33 Å over their covalent radii's sum, unless both are Si, Ge, B or P and they share two or more N, O or C neighbours. A bond is listed as broken or made only if their distance also changes by over 0.5 Å, and a metal's contacts with metals, Si or Ge aren't listed.", "this_charge's_mean_energy_over_the_stablest_at_mid-gap_eV": {"r²SCAN": 0.0, "HSE06": 0.0}, "mean_barrier_eV": {"r²SCAN": 5.71, "r²SCAN+rVV10": 5.73, "PBEsol": 5.13, "HSE06": 5.65, "DD-PBE0": 5.63}, "methods_spread_percent_of_r²SCAN's": 11, "methods_agree_on_the_cells'_order": true, "rates": {"about": "log₁₀ of the rate a second of such a move, from each method's mean barrier, with an assumed prefactor of 10¹³ a second, no field, and the film and the charge unchanged. An error of 0.2 eV is 1.5 powers of ten at 400 °C.", "100 °C": {"r²SCAN": -64.1, "r²SCAN+rVV10": -64.4, "PBEsol": -56.3, "HSE06": -63.3, "DD-PBE0": -63.0, "r²SCAN's_slowest_and_fastest_cells": [-67.2, -61.1]}, "400 °C": {"r²SCAN": -29.7, "r²SCAN+rVV10": -29.9, "PBEsol": -25.4, "HSE06": -29.3, "DD-PBE0": -29.2, "r²SCAN's_slowest_and_fastest_cells": [-31.4, -28.1]}}, "by_cell": {"cell 1": {"search": "7 paths that a learned potential proposed, 191 pulls and 11 bands met 101 sites and 31 converged saddles, in 14,285 force calls, of which the last 5,428 gained little or nothing.", "barrier_eV": {"r²SCAN": 5.94, "r²SCAN+rVV10": 5.94, "PBEsol": 5.42, "HSE06": 5.86, "DD-PBE0": 5.85}, "r²SCAN": {"lowest_site": {"film's_bonds_changed": "none", "neighbours_Å": "N 2.40, N 2.49, N 2.56, N 2.60", "guest's_Bader_charge_e": 1.26, "cell's_moment_μB": 0, "film's_strain_energy_eV": 0.75, "atoms_within_3.6_Å_of_the_guest_xyz": "N 1.90 0.13 -1.47; N -0.58 -1.93 1.46; N -1.80 1.22 -1.35; N 1.25 2.24 0.46; N -2.39 0.35 1.51; N -2.42 -1.48 -1.03; Ta -3.11 0.19 -0.30; N 2.21 0.13 2.46; Ta 2.52 2.08 -1.11; Ta -1.52 -1.06 2.98; Ta 0.23 -3.51 0.72"}, "highest_top": {"distance_from_the_lowest_site_Å": 8.4, "film's_bonds_changed_since_then": {"broken": {"Ta–N": 1}, "made": {"Ta–N": 3}}, "neighbours_Å": "N 2.11, N 2.28, N 2.51, N 2.66, Ta 2.79, Ta 2.82", "guest's_Bader_charge_e": 1.01, "cell's_moment_μB": 0, "highest_filled_level": {"over_the_film's_valence_edge_eV": 0.02, "share_on_the_guest": 0.11}, "film's_strain_energy_eV": 4.41, "atoms_within_3.6_Å_of_the_guest_xyz": "N -1.29 -1.07 1.27; N -1.72 0.18 -1.48; N 2.04 -1.26 0.74; N 0.34 2.18 -1.48; Ta 0.09 0.57 -2.73; Ta 2.78 0.03 -0.44; N -1.85 2.05 0.64; Ta -2.88 0.36 0.26; Ta 0.70 -2.25 1.81; N 2.01 0.05 -2.34; Ta -0.65 3.33 -0.28; N 2.92 1.64 0.66"}, "hops": [{"top_eV": 5.72, "neighbours_at_the_top_Å": "N 2.13, N 2.19, N 2.46, Ta 2.74", "next_site_eV": 2.38, "neighbours_there_Å": "N 2.36, N 2.37, N 2.58, N 2.66, N 2.67, N 2.70, Ta 3.04", "guest_moves_Å": 5.8, "film's_largest_move_Å": 1.3, "lesser_sites_passed": 1}, {"top_eV": 2.93, "neighbours_at_the_top_Å": "N 2.29, N 2.44, N 2.52, N 2.57, N 2.65", "next_site_eV": 2.15, "neighbours_there_Å": "N 2.28, N 2.35, N 2.55, N 2.58, N 2.75", "guest_moves_Å": 0.1, "film's_largest_move_Å": 1.3, "lesser_sites_passed": 1}, {"top_eV": 3.78, "neighbours_at_the_top_Å": "N 2.08, N 2.54, N 2.59, N 2.72, Ta 2.83, Ta 3.06", "next_site_eV": 3.02, "neighbours_there_Å": "N 2.36, N 2.44, N 2.48, N 2.57, N 2.66, Ta 2.79", "guest_moves_Å": 4.1, "film's_largest_move_Å": 0.9}, {"top_eV": 5.94, "top_is": "the highest point of a pull or a band, as no saddle converged", "neighbours_at_the_top_Å": "N 2.11, N 2.28, N 2.51, N 2.66, Ta 2.79, Ta 2.82", "next_site_eV": 2.62, "neighbours_there_Å": "N 2.49, N 2.56, N 2.56, N 2.56, N 2.60, Ta 2.86", "guest_moves_Å": 3.5, "film's_largest_move_Å": 0.3}, {"top_eV": 4.51, "neighbours_at_the_top_Å": "N 2.41, N 2.43, N 2.65, N 2.74, Ta 3.09, Ta 3.29", "next_site_eV": 2.43, "neighbours_there_Å": "N 2.45, N 2.52, N 2.63, N 2.72, Ta 3.13", "guest_moves_Å": 0.7, "film's_largest_move_Å": 1.9, "lesser_sites_passed": 2}, {"top_eV": 3.84, "neighbours_at_the_top_Å": "N 2.34, N 2.39, N 2.46, N 2.46, N 2.47, N 2.75", "next_site_eV": 3.53, "neighbours_there_Å": "N 2.36, N 2.38, N 2.41, N 2.44, N 2.57, N 2.74", "guest_moves_Å": 3.0, "film's_largest_move_Å": 1.4, "lesser_sites_passed": 3}], "film's_bonds_changed_at_the_end": {"broken": {"Ta–N": 6}, "made": {"Ta–N": 4}}, "lasting_change_in_the_film_eV": 1.82}}, "cell 2": {"search": "4 paths that a learned potential proposed, 244 pulls and 12 bands met 97 sites and 20 converged saddles, in 11,860 force calls, of which the last 4,882 gained little or nothing.", "barrier_eV": {"r²SCAN": 5.49, "r²SCAN+rVV10": 5.52, "PBEsol": 4.84, "HSE06": 5.44, "DD-PBE0": 5.4}, "r²SCAN": {"lowest_site": {"film's_bonds_changed": {"broken": {"Ta–N": 2}, "made": {"Ta–N": 5}}, "neighbours_Å": "N 2.33, N 2.46, N 2.51", "guest's_Bader_charge_e": 1.27, "cell's_moment_μB": 0, "film's_strain_energy_eV": 1.09, "atoms_within_3.6_Å_of_the_guest_xyz": "N 0.71 0.98 2.00; N 1.78 -1.56 0.67; N -0.45 2.43 -0.43; N 2.54 1.27 -0.11; N -1.32 -2.50 -0.57; N -2.90 0.14 -0.26; N -2.09 -0.75 2.26; N 0.49 0.85 -3.04; N 1.00 -2.13 -2.25; Ta 2.72 0.57 1.76; Ta -0.93 2.23 -2.26; Ta -2.79 -1.75 0.74; Ta 0.58 -3.26 -0.69; N 0.40 -1.31 3.11; Ta -0.17 2.83 1.87"}, "highest_top": {"distance_from_the_lowest_site_Å": 10.9, "film's_bonds_changed_since_then": {"broken": {"Ta–N": 6}, "made": {"Ta–N": 6}}, "neighbours_Å": "N 2.27, N 2.43, N 2.46, N 2.55, N 2.73, Ta 2.75, Ta 2.85, Ta 2.86", "guest's_Bader_charge_e": 1.11, "cell's_moment_μB": 0, "film's_strain_energy_eV": 3.69, "atoms_within_3.6_Å_of_the_guest_xyz": "N -1.10 -1.96 -0.34; N -1.83 1.58 0.22; N 1.22 -0.78 1.98; N -0.12 1.61 1.98; N -0.04 2.24 -1.57; Ta 0.21 -2.50 1.11; N 2.06 -0.61 -1.76; N -1.25 -1.32 2.12; Ta 0.13 2.83 0.32; Ta 1.02 0.82 -2.55; N -1.44 0.15 -2.56; N 2.08 2.04 0.71; Ta 1.78 1.11 2.51; Ta -1.82 -1.81 -2.04; Ta -2.21 1.83 -1.71; Ta -1.12 0.39 3.13; N 2.09 -2.64 0.39"}, "hops": [{"top_eV": 4.76, "top_is": "the highest point of a pull or a band, as no saddle converged", "neighbours_at_the_top_Å": "N 2.10, N 2.40, N 2.52, N 2.59, N 2.70, Ta 2.81, Ta 2.85", "next_site_eV": -0.01, "neighbours_there_Å": "N 2.33, N 2.49, N 2.50", "guest_moves_Å": 0.1, "film's_largest_move_Å": 0.4}, {"top_eV": 5.12, "neighbours_at_the_top_Å": "N 2.17, N 2.32, N 2.41, N 2.64, Ta 2.69", "next_site_eV": 4.78, "neighbours_there_Å": "N 2.34, N 2.34, N 2.40, N 2.67, N 2.69, Ta 2.94", "guest_moves_Å": 4.1, "film's_largest_move_Å": 1.4}, {"top_eV": 4.95, "neighbours_at_the_top_Å": "N 2.30, N 2.37, N 2.39, N 2.58, N 2.59, N 2.64, Ta 3.03", "next_site_eV": 4.58, "neighbours_there_Å": "N 2.37, N 2.38, N 2.48, N 2.51, N 2.53, N 2.64", "guest_moves_Å": 0.4, "film's_largest_move_Å": 1.1, "lesser_sites_passed": 1}, {"top_eV": 5.31, "neighbours_at_the_top_Å": "N 2.26, N 2.28, N 2.36, N 2.40, N 2.59, Ta 2.63, Ta 2.82", "next_site_eV": 1.59, "neighbours_there_Å": "N 2.36, N 2.41, N 2.44, N 2.53, N 2.71, N 2.76, Ta 3.33", "guest_moves_Å": 3.1, "film's_largest_move_Å": 1.0}, {"top_eV": 2.05, "neighbours_at_the_top_Å": "N 2.34, N 2.40, N 2.48, N 2.51, N 2.62, Ta 3.29", "next_site_eV": 1.27, "neighbours_there_Å": "N 2.23, N 2.37, N 2.38, N 2.53, N 2.57, Ta 3.17", "guest_moves_Å": 0.2, "film's_largest_move_Å": 0.7, "lesser_sites_passed": 2}, {"top_eV": 5.49, "neighbours_at_the_top_Å": "N 2.27, N 2.43, N 2.46, N 2.55, N 2.73, Ta 2.75, Ta 2.85, Ta 2.86", "next_site_eV": 4.82, "neighbours_there_Å": "N 2.25, N 2.27, N 2.37, N 2.40, N 2.72, Ta 2.75, Ta 2.89, Ta 3.12", "guest_moves_Å": 5.3, "film's_largest_move_Å": 1.3, "lesser_sites_passed": 8}], "film's_bonds_changed_at_the_end": {"broken": {"Ta–N": 10}, "made": {"Ta–N": 10}}, "lasting_change_in_the_film_eV": 0.29}}}, "doubts": ["Some of these results are doubtful; see the notes after them."], "notes_on_the_results": {"doubts": ["The highest top in cell 1 is the highest point of a pull or a band, as no saddle converged, so it's rough, and more often too high than too low.", "In cell 1 the guest leaves the film damaged, so a lower way probably exists, which may be a collective one."]}, "run_times": ["further relaxations at one charge, in r²SCAN at the searches' cutoff, in our DFT code, 2 runs (113 atoms): 65 to 70 s each on one H100.", "a stretch of the search for hops, in r²SCAN at the searches' cutoff, in our DFT code, 4 runs (113 atoms): 345 to 1,005 s each on one H100.", "searches for saddles and their ends with a learned potential, and not DFT, 4 runs (113 atoms): 688 to 774 s each on one shared H100.", "saddles from proposed paths, in r²SCAN at the searches' cutoff, in our DFT code, 2 runs (113 atoms): 94 to 333 s each on one H100.", "bands that could complete a lower chain, in r²SCAN at the searches' cutoff, in our DFT code (113 atoms): 56 s on one H100.", "single points in r²SCAN, with the search for lower states, in our DFT code, 8 runs (112 to 113 atoms): 178 to 2,148 s each on 8 vCPUs (AMD EPYC 9755).", "single points in r²SCAN, then r²SCAN+rVV10, then PBEsol, with the search for lower states, in our DFT code, 5 runs (113 atoms): 240 to 492 s each on 8 vCPUs (AMD EPYC 9755).", "single points in HSE06, then DD-PBE0, with the search for lower states, in our DFT code, 5 runs (113 atoms): 19 to 52 s each on one H100.", "relaxations of the film with the guest taken out, in r²SCAN at the searches' cutoff, in our DFT code, 2 runs (112 atoms): 337 to 419 s each on 4 vCPUs (AMD EPYC 9755)."]}